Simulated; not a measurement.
{"formula": "Ca2LaPd", "space_group": "Cmcm", "property": "electric field gradients and quadrupole couplings", "method": {"name": "r²SCAN", "program": "our DFT code", "known_error": "In our tests on 74 crystals, none a known magnet or with a U, 83 quadrupole couplings lay typically 10% from the measured ones, but small ones can be far off, and in four salts with nearly degenerate d orbitals Fe's Mössbauer splittings were mostly 1.6 to 3 times too large."}, "notes": ["The gradients are for atoms at rest. Vzz is the tensor's principal value of largest size. A coupling is the size of eQVzz/h, for the isotope's tabulated quadrupole moment Q (Stone, IAEA, INDC(NDS)-0833, 2021).", "The gradient at Pd is what is left of large parts that cancel. In our repeats of gradients over 0.3 × 10²¹ V/m² that passed our other checks, our DFT code's and VASP's sizes differed by over a quarter at 3 of 36 sites of Pd and 12 of 55 of Pt."], "caution": "Some of these results are doubtful; see the notes after them.", "structure": {"cell": {"a": 3.977, "b": 12.904, "c": 10.139}, "sites": [["Ca", "8f", 0, 0.1437, 0.0704], ["La", "4c", 0, 0.4179, 0.25], ["Pd", "4c", 0, 0.7592, 0.25]], "relaxed_in": "r²SCAN", "starting_structure": "a calculated one from the Alexandria database"}, "values": {"sites": {"Ca": {"Vzz_1e21_V_per_m2": -1.08, "asymmetry": 0.68, "isotope": "43Ca", "quadrupole_coupling_size_MHz": 1.06, "highest_NQR_line_MHz": 0.217}, "La": {"Vzz_1e21_V_per_m2": 1.21, "asymmetry": 0.09, "Vzz_axis": "at 85° to its shortest bond (to Pd)", "isotope": "139La", "quadrupole_coupling_size_MHz": 6.04, "highest_NQR_line_MHz": 1.29}, "Pd": {"Vzz_1e21_V_per_m2": -13.1, "asymmetry": 0.47, "isotope": "105Pd", "quadrupole_coupling_size_MHz": 209, "highest_NQR_line_MHz": 60.2}}}, "ground_state": {"method": "r²SCAN", "program": "our DFT code", "energy_above_hull_meV_per_atom": 30, "magnetic_order": "antiferromagnetic"}, "notes_on_the_results": {"notes": ["At Ca and Pd, a coarser mesh of k-points may change the gradient by up to a quarter, or by 0.04 × 10²¹ V/m² where it is small.", "The gradients are those of the magnetic state, whose order, uneven filling of the orbitals or slight distortion can give a site a gradient or an asymmetry that the structure's symmetry forbids. Where it makes a site's atoms differ, the largest is given. Vzz runs from −1.08 to −0.71 at Ca. An NQR line leaves out the hyperfine field of that order, which would split it.", "The remaining notes are on the crystal's structure and ground state.", "Each spin is spread over several atoms or lies between them. The spin density's absolute value adds up to 0.78 μB per formula unit, and the moments within atomic spheres, without their signs, to 0.12. The state that counts as parallel spins has a net moment of 0.58 μB per formula unit. DFT often gives a metal weak moments that the real one lacks, so this one's may not be real.", "In its magnetic order, a distortion strains the crystal by up to 0.3% and shifts atoms by up to 0.02 Å, which is averaged out in the structure that is given."]}, "run_times": {"this_property": ["Our DFT code, r²SCAN single point with electric field gradients, 3 runs (16 atoms, spin-polarised): from 8.3 min (216 k-points) to 16 min (400 k-points) on 16 vCPUs (Intel Xeon), summing to 34 min.", "Our DFT code, r²SCAN single point with electric field gradients (16 atoms, 216 k-points, spin-polarised): 33 min on 4 vCPUs (Intel Xeon).", "Together these used 11 vCPU-hours."]}}